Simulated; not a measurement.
{"formula": "Ba4MgIn2", "space_group": "R-3m", "property": "relaxed structure and formation energy", "method": {"name": "r²SCAN", "program": "dft", "known_error": "On alloys and other crystals with few anions or none in our tests, it missed measured formation enthalpies by 0.05 eV per atom and volumes by 1.5% on average. Its competing phases and elements may have used any of our builds. Put on one zero, their energies agreed within 0.13 meV per atom in nine of ten, but about one magnetic run in fifty ended in another state."}, "notes": ["A learned potential took the relaxation's first steps, and DFT finished it. No distortion of lower symmetry was looked for, except any that an order of spins or orbitals brings, so the crystal may be unstable against one.", "The hull is built from a list of measured and predicted phases of these elements, in the same method. Most of those were relaxed by a learned potential and then loosely by DFT, which in a few left the potential's cell as it was.", "The states at the Fermi level are averaged over about 0.1 eV.", "A label such as Ba1 counts that element's sites, in the structure's order.", "The formation energy is relative to bcc Ba, hcp Mg and tetragonal In.", "Our list of phases has no other structure of this formula, so none was compared."], "values": {"formation_energy_eV_per_atom": -0.331, "energy_above_hull_meV_per_atom": 71, "cohesive_energy_eV_per_atom": 2.42, "band_gap_eV": 0.0, "states_at_fermi_level_per_eV_per_atom": 1.0, "unenhanced_sommerfeld_coefficient_mJ_per_K2_per_mol_of_atoms": 2.35, "density_g_per_cm3": 4.31, "volume_Å3_per_atom": 44.24, "magnetic_order": "none", "dimensions_of_bonding": 3, "is_polar": false, "nearest_neighbours_Å": {"Ba–In": 3.64, "Ba–Mg": 3.72}, "neighbours": {"Ba1": "1 Mg at 3.72 Å, 4 In at 3.74 Å and 6 Ba (3 at 4.22 and 3 at 4.24 Å)", "Ba2": "4 In (3 at 3.64 and 1 at 3.66 Å), 3 Mg at 3.72 Å and 6 Ba (3 at 4.24 and 3 at 4.34 Å)", "Mg": "8 Ba at 3.72 Å", "In": "8 Ba (3 at 3.64, 1 at 3.66 and 4 at 3.74 Å)"}, "lowest_mixture_of_other_formulas": [{"formula": "Ba2MgIn", "space_group": "Cmcm", "share_of_atoms": 0.571, "formation_energy_eV_per_atom": -0.375, "structure_is_from": "Alexandria"}, {"formula": "Ba28In11", "space_group": "Imm2", "share_of_atoms": 0.328, "formation_energy_eV_per_atom": -0.395, "structure_is_by_analogy": true}, {"formula": "BaIn", "space_group": "Cmcm", "share_of_atoms": 0.101, "formation_energy_eV_per_atom": -0.579, "structure_is_from": "the Materials Project"}], "energy_above_that_mixture_meV_per_atom": 71}, "structure": {"cell": {"a": 6.035, "c": 29.458}, "sites": [["Ba", "6c", 0, 0, 0.1263], ["Ba", "6c", 0, 0, 0.3773], ["Mg", "3a", 0, 0, 0], ["In", "6c", 0, 0, 0.2532]], "relaxed_in": "r²SCAN", "before_relaxation": {"source": "a calculated one from the Alexandria database", "space_group": "R-3m", "cell": {"a": 6.043, "c": 29.508}, "sites": [["Ba", "6c", 0, 0, 0.1263], ["Ba", "6c", 0, 0, 0.3773], ["Mg", "3a", 0, 0, 0], ["In", "6c", 0, 0, 0.253]]}}, "notes_on_the_results": {"notes": ["No lower state came from starting with parallel or opposed spins. The first, coarse run had moments, which died in the relaxation."]}, "run_times": {"relaxation_and_ground_state": ["The learned potential PET-MAD, first guess at the structure, which DFT may not use (7 atoms): 15 s on 4 vCPUs (AMD EPYC).", "r²SCAN single point, 8 runs: from 5 s (7 atoms, 108 k-points, light settings) to 21 s (14 atoms, 64 k-points, spin-polarised, light settings) on 4 vCPUs (AMD EPYC), summing to 1.8 min.", "r²SCAN single point, 2 runs (14 atoms, 54 k-points, spin-polarised, light settings): 9 to 11 s each on 16 vCPUs (AMD EPYC).", "r²SCAN relaxation, 3 runs (7 atoms): from 10 s (256 k-points, 4 steps) to 16 s (108 k-points, spin-polarised, 5 steps) on 16 vCPUs (AMD EPYC), summing to 41 s.", "r²SCAN single point with band energies (7 atoms, 196 k-points, bands at 98 k-points): 7 s on 16 vCPUs (AMD EPYC).", "Together these used 26 vCPU-minutes."]}}